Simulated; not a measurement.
{"formula": "NaLi2AcBi2", "space_group": "P-3m1", "property": "spin–orbit splittings at the band edges", "method": {"name": "r²SCAN with spin–orbit coupling", "program": "dft", "known_error": "In our tests on 11 semiconductors with no atom heavier than tellurium, r²SCAN's split-off energies were typically 5% under the measured ones (in Carrier and Wei, arXiv:cond-mat/0403409), while its gaps are usually too narrow, and its spin splittings have had only one test against measurement (Sakano et al., arXiv:1205.3005)."}, "notes": ["The bands, and so the gap, were made self-consistent with spin–orbit coupling, with no atom moved.", "The crystal has an inversion, which with time reversal keeps every level twofold, so no band's spins are split.", "The remaining notes are on the crystal's structure and ground state.", "Without spin–orbit coupling, the gap in r²SCAN+rVV10 of a compound of Pb, Bi or Po can be far wider than the real one, as it is in PbTe and Bi₂Te₃.", "With spin–orbit coupling a gap in r²SCAN+rVV10 is usually too narrow, so it needn't be nearer the real one than the gap without."], "caution": "Some of these results are doubtful; see the notes after them.", "values": {"r²SCAN_gap_without_the_coupling_eV": 0.63, "r²SCAN_gap_with_the_coupling_eV": 0.12, "valence_top_at": "Γ", "conduction_bottom_at": "L", "valence_spin_splitting_meV": 0, "valence_spin_splitting_coefficient_α_eV_Å": 0, "conduction_spin_splitting_meV": 0, "conduction_spin_splitting_coefficient_α_eV_Å": 0}, "structure": {"cell": {"a": 4.863, "c": 7.909}, "sites": [["Na", "1a", 0, 0, 0], ["Li", "2d", "1/3", "2/3", 0.1479], ["Ac", "1b", 0, 0, 0.5], ["Bi", "2d", "1/3", "2/3", 0.7576]], "relaxed_in": "r²SCAN+rVV10", "starting_structure": "a calculated one from the Alexandria database"}, "ground_state": {"method": "r²SCAN+rVV10", "program": "dft", "energy_above_hull_meV_per_atom": 0, "magnetic_order": "none"}, "notes_on_the_results": {"notes": ["In so narrow a gap the coupling may have inverted the bands, which this calculation doesn't check.", "Without the coupling, the valence edge at Γ has three levels within 158 meV. With it, the second pair of levels there lies 87 meV lower than the first, and the third 1.62 eV lower. The closest fit to one threefold level has a split-off energy of 1.57 eV. That doesn't count as a value, since without the coupling another level lies 1.38 eV lower, and the coupling here may be strong enough to mingle the two.", "Without the coupling, the conduction edge isn't a threefold level that lies clear of the other bands, so it gets no split-off energy."]}, "run_times": {"this_property": ["r²SCAN single point, 2 runs (6 atoms): 3 s (75 k-points) and 15 s (288 k-points) on 4 vCPUs.", "r²SCAN single point with band energies, 2 runs (6 atoms, 196 k-points): 15 s (bands at 27 k-points) and 32 s (bands at 125 k-points) on 4 vCPUs (Intel Xeon).", "r²SCAN+SOC single point with band energies (6 atoms, 144 k-points, with a search for the band edges over many further k-points): 80 s on 16 vCPUs (Intel Xeon).", "Together these used 26 vCPU-minutes."]}}